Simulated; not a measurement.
{"formula": "BaAgZnIn2", "space_group": "Imm2", "property": "electric field gradients and quadrupole couplings", "method": {"name": "r²SCAN", "program": "dft", "known_error": "In our tests on 74 crystals, 83 quadrupole couplings of various elements lay typically 10% from the measured ones, and within 25% four times in five, though small ones can be far off."}, "notes": ["The gradients are for atoms at rest. Vzz is the tensor's principal value of largest size. A coupling is the size of eQVzz/h, for the isotope's tabulated quadrupole moment Q (Stone, IAEA, INDC(NDS)-0833, 2021). A site's number counts its element's sites in the structure's order.", "Spin–orbit coupling is left out, which can move the gradients at and beside In. In our tests it moved some heavy elements' by next to nothing, and Bi's in Bi₂Se₃ by over half."], "caution": "Some of these results are doubtful; see the notes after them.", "values": {"sites": {"Ba": {"Vzz_1e21_V_per_m2": -2.38, "asymmetry": 0.99, "isotope": "137Ba", "quadrupole_coupling_size_MHz": 13.6, "highest_NQR_line_MHz": 7.81}, "Ag": {"Vzz_1e21_V_per_m2": 3.01, "asymmetry": 0.31}, "Zn": {"Vzz_1e21_V_per_m2": 2.57, "asymmetry": 0.86, "isotope": "67Zn", "quadrupole_coupling_size_MHz": 7.59, "highest_NQR_line_MHz": 2.05}, "In1": {"Vzz_1e21_V_per_m2": -3.96, "asymmetry": 0.84, "Vzz_axis": "along b", "isotope": "115In", "quadrupole_coupling_size_MHz": 73.8, "highest_NQR_line_MHz": 11.6}, "In2": {"Vzz_1e21_V_per_m2": -3.9, "asymmetry": 0.53, "Vzz_axis": "along c", "isotope": "115In", "quadrupole_coupling_size_MHz": 72.7, "highest_NQR_line_MHz": 11.8}}}, "structure": {"cell": {"a": 4.806, "b": 4.823, "c": 11.349}, "sites": [["Ba", "2a", 0, 0, 0], ["Ag", "2b", 0, 0.5, 0.2539], ["Zn", "2a", 0, 0, 0.3747], ["In", "2a", 0, 0, 0.6155], ["In", "2b", 0, 0.5, 0.76]], "relaxed_in": "r²SCAN", "starting_structure": "a calculated one from the Alexandria database"}, "ground_state": {"method": "r²SCAN", "program": "dft", "energy_above_hull_meV_per_atom": 57, "magnetic_order": "none"}, "notes_on_the_results": {"notes": ["By Löwdin's projections, In1's p orbital along the axis of Vzz holds 0.78 electrons, and the two across it 0.83 each on average; In2's p orbital along the axis of Vzz holds 0.83 electrons, and the two across it 0.85 each on average. These counts move charge from anions to cations, so they compare only between sites with like neighbours, and to about 0.03 electron. In our tests an imbalance of under 0.2 electron followed the gradient poorly.", "At Ba, Ag and Zn, a coarser mesh of k-points may change the gradient by up to a quarter, or by 0.04 × 10²¹ V/m² where it is small.", "Where the asymmetry is near 1, Vzz's sign and axis say little."]}, "run_times": {"this_property": ["r²SCAN single point with electric field gradients (5 atoms, 3,200 k-points): 33 s on 16 vCPUs (AMD EPYC).", "r²SCAN single point with electric field gradients (5 atoms, 1,600 k-points): 64 s on 4 vCPUs (Intel Xeon).", "r²SCAN single point (5 atoms, 600 k-points): 51 s on 4 vCPUs (Intel Xeon).", "Together these used 16 vCPU-minutes."]}}